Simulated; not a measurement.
{"formula": "Zr3Al", "space_group": "Pm-3n", "property": "orbital make-up of the electronic states", "method": {"name": "r²SCAN, with Löwdin's projections of the states", "program": "our DFT code", "known_error": "In our tests on 61 crystals, our DFT code and VASP agreed within 0.05 eV on a centre and 1 point on a share nine times in ten, but another choice of orbitals often changes a share by 10 to 60% of itself, and typically moves a centre by 0.1 eV, or by 0.3 for an early metal's d and 0.7 for a metal's p."}, "notes": ["Our DFT code projects the states on free atoms' orbitals, made orthogonal by Löwdin's method, and our own script averages over energy, so counts and shares are approximate.", "A shell's centre is the mean energy of the middle 80% of its filled states, over all its element's atoms, and its marks are the means around their 10% and 90% points. Its count includes its share of the bonds, so a formally empty shell has one too.", "Energies are from the Fermi level, and states are counted down to −17 eV. A shell may have gaps between its marks, so its centre is a mean and needn't be a level. Weight in a distant band can pull a mark far out, and the centre too.", "Densities of states are of both spins, and are converged to about 5%, except beside narrow peaks and in dips. Those at the Fermi level are averaged over about 0.1 eV, so beside a steep edge they take in its tail.", "The rest of the states lies in shells that aren't named, such as most elements' outer s, or in no orbital, as between the atoms. Most metals' empty p shells aren't projected on, so their neighbours' counts and shares take in part of that weight."], "caution": "The crystal's structure or ground state is in some doubt; see the notes after the results.", "structure": {"cell": {"a": 5.543}, "sites": [["Zr", "6c", 0.25, 0, 0.5], ["Al", "2a", 0, 0, 0]], "relaxed_in": "r²SCAN", "starting_structure": "a calculated one from the Alexandria database"}, "values": {"filled_shells": {"Zr 4d": {"electrons_per_atom": 3.1, "centre_eV": -1.43, "lower_mark_eV": -3.4, "upper_mark_eV": -0.3}, "Al 3p": {"electrons_per_atom": 2.5, "centre_eV": -2.14, "lower_mark_eV": -3.6, "upper_mark_eV": -0.8}}, "states_at_the_fermi_level_per_eV_per_atom": 0.92, "mean_states_per_eV_per_atom_in_ranges_from_the_fermi_level": {"−1.5 to 0 eV": 1.11, "−0.3 to 0 eV": 0.89, "0 to 0.3 eV": 1.22, "0 to 1.5 eV": 0.93}, "shares_at_the_fermi_level_percent": {"Zr 4d": 83, "Al 3p": 8, "the rest": 10}, "states_at_the_fermi_level_per_eV_per_atom_of_its_element": {"Zr 4d": 1.01, "Al 3p": 0.28}}, "ground_state": {"method": "r²SCAN", "program": "our DFT code", "energy_above_hull_meV_per_atom": 53, "magnetic_order": "ferromagnetic", "kind_of_order_is_decided_in_this_method": false}, "notes_on_the_results": {"notes": ["Within 1.5 eV of the Fermi level the density of states, per eV and atom and averaged over about 0.1 eV, is highest (1.64) at −1.15 eV. It stays above half of that from −1.58 to +0.88 eV, which reaches beyond those 1.5 eV. Within 1.5 eV of the Fermi level it is lowest (0.25) at +1.20 eV.", "The remaining notes are on the crystal's structure and ground state.", "The crystal lies 53 meV per atom above another structure of this formula, one from the Materials Project in space group Pm-3m.", "The magnetic order is undecided, since the lowest states are too close to rank with confidence. DFT often gives a metal weak moments that the real one lacks, so this one's may not be real."]}, "run_times": {"this_property": ["Our DFT code, r²SCAN single point with density of states (8 atoms, 7×7×7 k-mesh, 12×12×12 k-mesh for the density of states, spin-polarised): 21 s on 16 vCPUs (Intel Xeon)."]}}